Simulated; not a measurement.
{"title": "Selective deposition: binding and first reactions of SiH₃(NSi₂H₆) [trisilylamine] on methylated amorphous SiO₂ (a model of SiOCH), with 2.8 Si–CH₃ and 1.4 OH per nm²", "notation": "A star marks what is bound to the surface. NSi₂H₆ is disilylamido.", "series": [{"series": "Selective deposition: SiH₃(NSi₂H₆) [trisilylamine] on each surface", "what_changes": "the surface"}, {"series": "Selective deposition: each precursor on methylated amorphous SiO₂ (a model of SiOCH), with 2.8 Si–CH₃ and 1.4 OH per nm²", "what_changes": "the precursor"}], "method": {"slab": "The slab was cut from a glass that the learned potential PET-MAD-S 1.6 quenched from the melt, and that r²SCAN+rVV10 relaxed to zero stress. Its lower part is held, and the cut bonds there are capped with H or OH. That potential chose which silanols to condense, and CH₃ then took the place of four of the six OH that were left. One OH lies in the open, and the other is sheltered, on a Si that also bears a CH₃. r²SCAN+rVV10 relaxed that, and found none of a learned potential's annealed forms lower. For this record DFT relaxed all but the 34 held atoms of the slab's 109 (Si₂₉C₄H₂₀O₅₆), in a periodic cell of 12.05 by 12.04 Å at 91° (1.45 nm²) that is 30 Å high.", "dft": "Plane-wave PAW DFT, with a cutoff of 540 eV (around which the plane waves fade out), the Γ point alone, Gaussian smearing of 0.01 eV and a dipole correction. Each gas is one molecule in a box, at the same cutoff. Structures were converged on r²SCAN+rVV10's own forces, to 0.03 eV/Å unless a doubt says otherwise, by our optimiser, in which a learned potential only chooses the next point. Each energy is then a single point with a search for lower electronic states, magnetic ones included. The values in HSE06-D3(BJ), optB88-vdW, rev-vdW-DF2 and ωB97M-V are such single points on r²SCAN+rVV10's structures, and not those methods' own minima or saddles.", "search_for_poses": "Poses of the whole molecule were proposed by the learned potential PET-MAD-S 1.6.0 and another learned potential, from 240 starts and by brief heating. DFT relaxed 7 of the lowest. The bound state is the lowest that stayed whole, of those and of the reactions' own starts, and a lower one may exist.", "search_for_reactions": "The sorts of reaction were chosen by rule, from the molecule's groups and the face's sites. Each was searched with the potential PET-MAD (PET-MAD-S 1.6, learned from r²SCAN without spin), with D3(BJ) added, from many docked starts at a few sites of each kind and from the lowest poses, by climbing from half-made bonds and by driving them. A second search with a learned potential proposed further paths. DFT followed the likeliest paths of the likeliest sorts, going by their tops and by how firmly their products are held. A product is its own path's, and a lower one may lie at another site. A saddle has a negative curvature in DFT, and was followed down on both sides. No barrier was searched for between the gas, the bound state and a path's own start. A lower path, or another reaction altogether, may exist.", "warnings": "The optimiser's points go through the program's interface for dynamics, which can warn of a trajectory's energy whenever the search jumps to an unrelated structure. A real change of electronic state at a given structure shows against its single point, and is then listed as a doubt.", "states": "All of these are r²SCAN+rVV10's, unless a key names another method. An atom's number is its place in the cell, and a bonded neighbour is any atom within about 1.3 times the sum of the covalent radii, which at a saddle can be a mere contact. Energies count from the surface before the step, with any arriving gas far away. An imaginary wavenumber is from DFT's curvature along a direction that the optimiser's model gave, so its size is a lower limit. A slab's gap and edges are those of the whole thin slab at its k-points, surface states and underside included, so they aren't the material's own. Where a molecule has no bound empty level, its LUMO is a state of its box. The dipole is the whole cell's, and is positive where its positive end is on top. Lists of vibrations hold the other atoms still, and so can give a smaller imaginary one. Positions are those of the molecule and the atoms that hold it, with the vacuum along +z."}, "known_errors": ["This method's transition states missed our check against measurements: r²SCAN+rVV10 put 18 of 19, mostly of small molecules on silicon and metals, lower against the gas than experiments do, and was off by 0.38 eV on average (76% of their mean size, or 3.7 decades in a rate at 250 °C), and rev-vdW-DF2 by 0.30 eV (59%). A second check judged r²SCAN+rVV10's mean errors by pass marks that we fixed beforehand. Its measurements are mostly of small molecules, and its desorptions mostly of weakly bound ones, near 200 K. The 55 free-energy barriers to desorption from metals were 22% off, mostly too high, which passes, but is no better than guessing one value for all (rev-vdW-DF2 was 30% off, mostly too low, and misses). Without Au and Ag r²SCAN+rVV10's error is 32%, which would miss. The 31 on bare oxides and graphite were 18% off, which passes (rev-vdW-DF2 was 29% off, and misses). The 20 prefactors of desorption were 1.5 decades off, mostly too high, which only just passes, but is no better than guessing one value for all. The 16 free-energy barriers to a first reaction on metals were 26% off, mostly too low, which misses (rev-vdW-DF2 was 26% off, mostly too low, and misses). The 14 free-energy barriers to a layer's decomposition on metals were 51% off, mostly too high, which misses, and is no better than guessing one value for all (rev-vdW-DF2 was 50% off, and misses). The worst was four times too high, in a perfect layer that left its fragments no free site, and 3 more layers gave no value. The 10 chances that a precursor reacts at a collision were 4.2 decades off, too high in 8, which misses, and is no better than guessing one value for all (rev-vdW-DF2 was 4.0 decades off, too high in 8, and misses). About half of those references are our estimates from the dose that saturates a face, whereas the calculation is for its best site. The 12 chances that H₂ or CH₄ reacts at a collision with a metal were 1.6 decades off, too high in 12, which passes (rev-vdW-DF2 was 1.0 decades off, too high in 10, and passes). The 43 full layers' densities were 27% off, which misses. On metals the outcome was right for 42 of 43 molecules that react on heating, and 18 of 27 that leave whole, which misses. Another 5 of its slowest cases hadn't ended. No rate was checked for a precursor of Mo, Ru or Hf, on a native oxide, or for any precursor on a layer.", "In r²SCAN+rVV10, 39 bound states moved by 0.02 eV on average (1% of the binding), and by 0.2 eV at most. The tops of 34 fastest reactions moved by 0.11 eV (11% of the barrier): four were lower by 0.1 to 0.5 eV, and three were higher, the worst by 0.8 and 1.2 eV. Once a slower reaction's top fell by 0.5 eV, which made it the fastest. Both searches share their potentials and their rules for sites, so they can miss the same path.", "Outside the rates, energies are electronic ones, extrapolated to no smearing, with no zero-point, thermal or entropy terms and no spin–orbit coupling. They hold for this slab and coverage, and the slab's size wasn't varied for this case.", "The face is one ideal slab, without steps, defects or impurities other than any that its description names, and it carries one such molecule in each cell.", "These are calculated steps on ideal slabs, and no forecast of whether or where a film grows, even where the methods agree. A rule that we built on such steps called 22 of 50 published cases of selective deposition rightly (44%), where always saying “no selectivity” gets 25.", "The SiOCH slab may not be in its lowest form. "], "doubts": ["This is one patch of 1.5 nm² of one glass, whose sites differ from each other and from other patches'. It has strained small rings, and hollows about 5 Å deep. Its methyls are all on top, where a real low-k film also has them inside, and often pores."], "binding": {"value": {"quantity": "adsorption energy, which is negative where it binds. With its sign turned it's the barrier to desorption, if none lies in the way of adsorption", "eV": {"r²SCAN+rVV10": -0.53, "HSE06-D3(BJ)": -0.73, "optB88-vdW": -0.77, "rev-vdW-DF2": -0.54, "ωB97M-V": -0.62}, "agreement": "The slab's 5 methods with dispersion agree on the sign, and span 0.24 eV, or 45% of r²SCAN+rVV10's value."}, "relaxed_poses_above_the_lowest_in_r²SCAN+rVV10_eV": "0.00, 0.00, 0.04, 0.06, 0.07, 0.07, 0.10. These are the relaxations' own energies, before any search for a lower magnetic state.", "held_by": "no bond or hydrogen bond, going by distances", "shortest_distances_Å": {"its Si to the face's O": 3.25}, "states": {"the surface alone": {"bonded_neighbours_Å": {"O56": "Si62 1.64, Si41 1.64", "H92": "C90 1.09"}, "bader_charges_e": {"O56": -1.68, "H92": 0.02}, "gap_eV": {"r²SCAN+rVV10": 6.29, "HSE06-D3(BJ)": 7.33}, "band_edges_from_the_vacuum_eV": {"r²SCAN+rVV10": {"highest_filled": -7.73, "lowest_empty": -1.43}, "HSE06-D3(BJ)": {"highest_filled": -8.57, "lowest_empty": -1.24}}, "dipole_e_Å": -0.13}, "the free molecule": {"bonded_neighbours_Å": {"Si110": "H113 1.48, H112 1.48, H111 1.48, N115 1.73", "Si114": "H119 1.48, H118 1.48, H117 1.48, N115 1.73"}, "bader_charges_e": {"Si110": 2.91, "Si114": 2.91}, "homo_lumo_gap_eV": {"r²SCAN+rVV10": 5.72, "HSE06-D3(BJ)": 6.39}}, "the bound molecule": {"bonded_neighbours_Å": {"O56": "Si62 1.64, Si41 1.64", "H92": "C90 1.09", "Si110": "H113 1.48, H111 1.48, H112 1.49, N115 1.73", "Si114": "H118 1.48, H119 1.48, H117 1.49, N115 1.74"}, "bader_charges_e": {"O56": -1.68, "H92": 0.01, "Si110": 2.91, "Si114": 2.9, "sum over the atoms from the gas": 0.02}, "gap_eV": {"r²SCAN+rVV10": 5.16, "HSE06-D3(BJ)": 5.97}, "dipole_e_Å": -0.19}}, "vibrations": {"method": "r²SCAN+rVV10, harmonic, with imaginary wavenumbers written as negative", "moving_atoms": "H9NSi3", "zero_point_energy_less_the_reactants_eV": 0.03, "wavenumbers_per_cm": [2232, 2222, 2220, 2217, 2215, 2207, 2203, 2201, 2191, 1016, 1010, 1007, 968, 963, 956, 946, 940, 938, 935, 932, 752, 710, 705, 694, 690, 657, 492, 233, 192, 186, 169, 160, 110, 78, 60, 52, 44, 33, 24]}, "positions_Å": "Si41 1.11 15.36 11.66; O56 1.52 16.61 12.64; Si62 0.99 18.16 12.77; C90 -0.47 17.22 16.15; H92 0.61 17.22 16.29; Si110 3.55 15.93 18.13; H111 4.06 15.21 19.33; H112 2.34 16.69 18.52; H113 4.57 16.89 17.67; Si114 2.82 15.26 15.30; N115 3.21 14.75 16.91; Si116 3.07 13.07 17.33; H117 2.86 16.75 15.31; H118 3.80 14.75 14.30; H119 1.46 14.79 14.93; H120 2.36 12.39 16.22; H121 4.39 12.43 17.54; H122 2.27 12.92 18.58"}, "reactions": [{"sort": "exchange of its NSi₂H₆ with the face's O–H", "equation": "O–H* + SiH₃(NSi₂H₆) → O–SiH₃* + disilazane", "reacting_bonds": {"where_the_path's_search_began": "at an OH bonded to one Si, with that group's own hydrogen", "bonds_to_form": ["H107–N115", "Si110–O106"], "bonds_to_break": ["O106–H107"], "bonds_free_to_break_or_stay": ["Si110–N115"]}, "outcome": "One saddle was found on the path.", "clusters": "A value “on a cluster” is the slab's in ωB97M-V, plus the named method's less ωB97M-V's on H13NOSi4, which is cut from each structure around the reacting atoms, with H on its 3 cut bonds. A gas is its own cluster. Those runs are the DFT code's, all-electron and scalar-relativistic, with the functionals in x2c-TZVPPall with added diffuse functions, and with no counterpoise correction. CCSD(T) is on restricted Hartree–Fock orbitals, with a frozen core and frozen natural orbitals, in x2c-TZVPPall, and MP2 adds the step to x2c-QZVPPall with diffuse functions, without extrapolating. Whatever the cluster leaves out, such as most of a molecule's binding by dispersion, stays the hybrid's. As a test of the cut, the change from r²SCAN+rVV10 to ωB97M-V in the barrier differs by 0.02 eV between cluster and slab, or 2% of that value.", "values": [{"quantity": "barrier, from the bound molecule to the highest saddle", "eV": {"r²SCAN+rVV10": 0.98, "HSE06-D3(BJ)": 1.04, "optB88-vdW": 0.99, "rev-vdW-DF2": 0.92, "ωB97M-V": 1.08}, "agreement": "The slab's 5 methods with dispersion span 0.16 eV, or 16% of r²SCAN+rVV10's value."}, {"quantity": "energy of the highest saddle, from the reactants apart", "eV": {"r²SCAN+rVV10": 0.45, "CCSD(T) on a cluster": 0.51, "HSE06-D3(BJ)": 0.31, "optB88-vdW": 0.21, "rev-vdW-DF2": 0.38, "ωB97M-V": 0.46}, "agreement": "The slab's 5 methods with dispersion agree on the sign, and span 0.25 eV, or 56% of r²SCAN+rVV10's value."}, {"quantity": "reaction energy with all the products on the surface, from the reactants apart", "eV": {"r²SCAN+rVV10": -0.95, "CCSD(T) on a cluster": -1.02, "HSE06-D3(BJ)": -1.11, "optB88-vdW": -1.15, "rev-vdW-DF2": -0.9, "ωB97M-V": -1.03}, "agreement": "The slab's 5 methods with dispersion agree on the sign, and span 0.25 eV, or 26% of r²SCAN+rVV10's value."}, {"quantity": "reaction energy with the by-product in the gas, from the reactants apart", "eV": {"r²SCAN+rVV10": -0.57, "CCSD(T) on a cluster": -0.61, "HSE06-D3(BJ)": -0.6, "optB88-vdW": -0.63, "rev-vdW-DF2": -0.55, "ωB97M-V": -0.59}, "agreement": "The slab's 5 methods with dispersion agree on the sign, and span 0.08 eV, or 14% of r²SCAN+rVV10's value."}, {"quantity": "desorption energy of the by-product, which includes the surface's relaxation afterwards, with no barrier searched for", "eV": {"r²SCAN+rVV10": 0.38, "CCSD(T) on a cluster": 0.41, "HSE06-D3(BJ)": 0.51, "optB88-vdW": 0.52, "rev-vdW-DF2": 0.36, "ωB97M-V": 0.43}, "agreement": "The slab's 5 methods with dispersion agree on the sign, and span 0.16 eV, or 42% of r²SCAN+rVV10's value."}], "states": [{"state": "the path's start", "is": "a minimum", "energy_eV": -0.43, "lengths_Å": {"H107–N115": 2.12, "Si110–O106": 3.82, "O106–H107": 0.97, "Si110–N115": 1.75}, "bonded_neighbours_Å": {"O106": "H107 0.97, Si71 1.61", "H107": "O106 0.97", "Si110": "H112 1.48, H113 1.48, H111 1.49, N115 1.75", "N115": "Si116 1.74, Si110 1.75, Si114 1.75"}, "bader_charges_e": {"O106": -1.47, "H107": 0.62, "Si110": 2.9, "N115": -2.4, "sum over the atoms from the gas": 0.04}, "gap_eV": {"r²SCAN+rVV10": 5.43, "HSE06-D3(BJ)": 6.22}, "dipole_e_Å": -0.1}, {"state": "the saddle", "is": "a saddle", "energy_eV": 0.45, "lengths_Å": {"H107–N115": 1.14, "Si110–O106": 2.25, "O106–H107": 1.39, "Si110–N115": 1.86}, "angles_deg": {"O106–H107–N115": 138, "Si110–N115–H107": 85, "H107–O106–Si110": 66, "N115–Si110–O106": 70}, "imaginary_wavenumber_per_cm": 433, "bonded_neighbours_Å": {"O106": "Si71 1.58, Si110 2.25", "H107": "N115 1.14", "Si110": "H113 1.47, H111 1.48, H112 1.50, N115 1.86, O106 2.25", "N115": "H107 1.14, Si114 1.78, Si116 1.79, Si110 1.86"}, "bader_charges_e": {"O106": -1.58, "H107": 0.56, "Si110": 2.89, "N115": -2.23}, "gap_eV": {"r²SCAN+rVV10": 5.41, "HSE06-D3(BJ)": 6.29}, "dipole_e_Å": 0.19}, {"state": "the path's end", "is": "a minimum", "energy_eV": -0.95, "lengths_Å": {"H107–N115": 1.01, "Si110–O106": 1.65, "O106–H107": 2.57, "Si110–N115": 3.3}, "bonded_neighbours_Å": {"O106": "Si71 1.61, Si110 1.65", "H107": "N115 1.01", "Si110": "H111 1.48, H112 1.48, H113 1.48, O106 1.65", "N115": "H107 1.01, Si114 1.73, Si116 1.73"}, "bader_charges_e": {"O106": -1.69, "H107": 0.41, "Si110": 2.95, "N115": -2.0}, "gap_eV": {"r²SCAN+rVV10": 4.92, "HSE06-D3(BJ)": 5.78}, "dipole_e_Å": -0.24}, {"state": "the surface after the step", "is": "a minimum", "lengths_Å": {"Si110–O106": 1.64}, "bonded_neighbours_Å": {"O106": "Si71 1.61, Si110 1.64", "Si110": "H111 1.48, H113 1.48, H112 1.48, O106 1.64"}, "bader_charges_e": {"O106": -1.69, "Si110": 2.95}, "gap_eV": {"r²SCAN+rVV10": 6.33, "HSE06-D3(BJ)": 7.37}, "band_edges_from_the_vacuum_eV": {"r²SCAN+rVV10": {"highest_filled": -7.7, "lowest_empty": -1.36}, "HSE06-D3(BJ)": {"highest_filled": -8.52, "lowest_empty": -1.16}}, "dipole_e_Å": -0.1}, {"state": "the leaving gas", "is": "a molecule of Si₂NH₇", "lengths_Å": {"H107–N115": 1.01}, "bonded_neighbours_Å": {"H107": "N115 1.01", "N115": "H107 1.01, Si114 1.72, Si116 1.72"}, "bader_charges_e": {"H107": 0.39, "N115": -1.99}, "homo_lumo_gap_eV": {"r²SCAN+rVV10": 5.84, "HSE06-D3(BJ)": 6.36}}], "vibrations_at_its_top": {"method": "r²SCAN+rVV10, harmonic, with imaginary wavenumbers written as negative", "moving_atoms": "H10NOSi3", "zero_point_energy_less_the_reactants_eV": -0.01, "wavenumbers_per_cm": [2319, 2300, 2271, 2252, 2250, 2247, 2244, 2238, 2106, 1950, 1305, 1054, 1037, 1024, 959, 953, 944, 942, 934, 927, 886, 844, 812, 785, 696, 676, 641, 634, 627, 542, 501, 353, 284, 239, 196, 185, 172, 159, 101, 100, 68, 49, 42, 23, -413]}, "positions_Å": {"the saddle": "Si71 10.34 0.74 14.56; O106 11.19 0.95 15.87; H107 12.24 1.73 16.33; Si110 12.63 -0.14 17.20; H111 11.46 -0.31 18.07; H112 13.79 -0.58 18.05; H113 12.80 -0.95 15.98; Si114 12.73 2.57 18.55; N115 13.11 1.65 17.07; Si116 14.74 1.94 16.39; H117 13.15 1.75 19.71; H118 13.51 3.82 18.52; H119 11.28 2.83 18.57; H120 14.74 3.29 15.78; H121 15.70 1.88 17.51; H122 14.99 0.88 15.40", "the surface after the step": "Si71 10.30 0.70 14.49; O106 11.17 0.88 15.84; Si110 12.50 0.25 16.56; H111 12.63 0.86 17.90; H112 13.70 0.57 15.74; H113 12.36 -1.22 16.68"}}, {"sort": "exchange of its H with the face's O–H", "equation": "O–H* + SiH₃(NSi₂H₆) → O–SiH₂(NSi₂H₆)* + H₂", "reacting_bonds": {"where_the_path's_search_began": "at an OH bonded to one Si, with that group's own hydrogen", "bonds_to_form": ["H107–H111", "Si110–O106"], "bonds_to_break": ["O106–H107", "Si110–H111"]}, "outcome": "One saddle was found on the path.", "values": [{"quantity": "barrier, from the bound molecule to the highest saddle", "eV": {"r²SCAN+rVV10": 1.42, "HSE06-D3(BJ)": 1.48, "optB88-vdW": 1.55, "rev-vdW-DF2": 1.46, "ωB97M-V": 1.58}, "agreement": "The slab's 5 methods with dispersion span 0.16 eV, or 11% of r²SCAN+rVV10's value."}, {"quantity": "energy of the highest saddle, from the reactants apart", "eV": {"r²SCAN+rVV10": 0.89, "HSE06-D3(BJ)": 0.75, "optB88-vdW": 0.77, "rev-vdW-DF2": 0.93, "ωB97M-V": 0.95}, "agreement": "The slab's 5 methods with dispersion agree on the sign, and span 0.20 eV, or 22% of r²SCAN+rVV10's value."}, {"quantity": "reaction energy with all the products on the surface, from the reactants apart", "eV": {"r²SCAN+rVV10": -1.47, "HSE06-D3(BJ)": -1.57, "optB88-vdW": -1.67, "rev-vdW-DF2": -1.42, "ωB97M-V": -1.53}, "agreement": "The slab's 5 methods with dispersion agree on the sign, and span 0.25 eV, or 17% of r²SCAN+rVV10's value."}, {"quantity": "reaction energy with the by-product in the gas, from the reactants apart", "eV": {"r²SCAN+rVV10": -1.42, "HSE06-D3(BJ)": -1.5, "optB88-vdW": -1.59, "rev-vdW-DF2": -1.37, "ωB97M-V": -1.46}, "agreement": "The slab's 5 methods with dispersion agree on the sign, and span 0.22 eV, or 15% of r²SCAN+rVV10's value."}, {"quantity": "desorption energy of the by-product, which includes the surface's relaxation afterwards, with no barrier searched for", "eV": {"r²SCAN+rVV10": 0.05, "HSE06-D3(BJ)": 0.07, "optB88-vdW": 0.08, "rev-vdW-DF2": 0.05, "ωB97M-V": 0.07}, "agreement": "The slab's 5 methods with dispersion agree on the sign, and span 0.03 eV, about a value near zero."}], "states": [{"state": "the saddle", "is": "a saddle", "energy_eV": 0.89, "lengths_Å": {"H107–H111": 1.23, "Si110–O106": 1.85, "O106–H107": 1.08, "Si110–H111": 1.7}, "angles_deg": {"O106–H107–H111": 129, "Si110–H111–H107": 81, "H107–O106–Si110": 78, "H111–Si110–O106": 72}, "imaginary_wavenumber_per_cm": 987, "bonded_neighbours_Å": {"O106": "H107 1.08, Si71 1.66, Si110 1.85", "H107": "O106 1.08", "Si110": "H112 1.48, H113 1.51, H111 1.70, N115 1.73, O106 1.85", "H111": "Si110 1.70"}, "bader_charges_e": {"O106": -1.56, "H107": 0.56, "Si110": 3.0, "H111": -0.63}, "gap_eV": {"r²SCAN+rVV10": 4.76, "HSE06-D3(BJ)": 5.51}, "dipole_e_Å": -0.39}, {"state": "the path's end", "is": "a minimum", "energy_eV": -1.47, "lengths_Å": {"H107–H111": 0.74, "Si110–O106": 1.64, "O106–H107": 2.65, "Si110–H111": 3.75}, "bonded_neighbours_Å": {"O106": "Si71 1.61, Si110 1.64", "H107": "H111 0.74", "Si110": "H112 1.48, H113 1.48, O106 1.64, N115 1.72", "H111": "H107 0.74"}, "bader_charges_e": {"O106": -1.69, "H107": 0.01, "Si110": 3.06, "H111": -0.01}, "gap_eV": {"r²SCAN+rVV10": 5.46, "HSE06-D3(BJ)": 6.28}, "dipole_e_Å": -0.12}, {"state": "the surface after the step", "is": "a minimum", "lengths_Å": {"Si110–O106": 1.64}, "bonded_neighbours_Å": {"O106": "Si71 1.61, Si110 1.64", "Si110": "H112 1.48, H113 1.48, O106 1.64, N115 1.72"}, "bader_charges_e": {"O106": -1.69, "Si110": 3.07}, "gap_eV": {"r²SCAN+rVV10": 5.47, "HSE06-D3(BJ)": 6.28}, "band_edges_from_the_vacuum_eV": {"r²SCAN+rVV10": {"highest_filled": -6.85, "lowest_empty": -1.38}, "HSE06-D3(BJ)": {"highest_filled": -7.45, "lowest_empty": -1.17}}, "dipole_e_Å": -0.13}]}], "rates": {"about": "Rates are by transition-state theory, from each named method's energies on r²SCAN+rVV10's structures, with a value for each temperature. The spread is the range of the methods' logarithms. rev-vdW-DF2 and optB88-vdW are close kin, so their agreement shows little. Gases are ideal, with their translation, rigid rotation, symmetry number and spin. Calculated vibrations are r²SCAN+rVV10's harmonic ones, of the whole molecule and of the surface's light atoms that it engages. A small imaginary one counts as real, and any under 50 cm⁻¹ is raised to that. Estimated vibrations come from a rule of ours, which turns a gas's rigid motions into soft vibrations and is fitted to calculated ones, so their prefactors are only typical ones. On 919 calculated states, most of them outside that fit, it misses the free energy's thermal part by 12% on average (about 13-fold in a rate at 280 °C), and by far more with bulky ligands, so it's shifted to match a like calculated state where there is one. Every site is taken to cover 0.2 nm², to match the calculated one, to ignore its neighbours and to trap each molecule that strikes it while it's empty. Desorption follows from that by detailed balance. “At once” marks a constant over kT/h, about 10¹³ s⁻¹, where this theory fails and no spread is given. A reaction's rate is how fast an unreacted site is converted for good, if that were its only reaction. A product can fall back until its by-product leaves, or until a further step uses it up, which is assumed to take a second. Only the time that a site spends unreacted is counted, so a rate can exceed that step's. The rate includes the wait for a molecule, so it can't exceed the collisions, and methods that all reach that limit may still differ on the barrier. Tunnelling, other conformers and a weakly bound molecule's free gliding are left out, so the spread isn't the whole error. These are single steps on an ideal face, and not rates of growth.", "celsius": [150, 250, 350, 450], "gas_pressure_Pa": 10, "log10_collisions_with_a_site_per_second": [4.4, 4.3, 4.3, 4.3], "the_whole_molecule": {"vibrations": "calculated", "entropy_of_adsorption_J_per_mol_K_at_250_C_and_1_bar": -164, "desorption": {"log10_prefactor_per_second_at_250_C": 16.7, "arrhenius_activation_energy_eV_at_250_C": {"r²SCAN+rVV10": 0.42, "rev-vdW-DF2": 0.42, "optB88-vdW": 0.66, "HSE06-D3(BJ)": 0.62, "ωB97M-V": 0.51}, "log10_rate_constant_per_second": {"r²SCAN+rVV10": [11.7, 12.7, "at once", "at once"], "rev-vdW-DF2": [11.6, 12.6, "at once", "at once"], "optB88-vdW": [8.8, 10.3, 11.3, 12.0], "HSE06-D3(BJ)": [9.3, 10.7, 11.7, 12.3], "ωB97M-V": [10.6, 11.8, 12.5, 13.1], "spread": [2.9, 2.4, null, null]}}, "log10_share_of_sites_taken_if_it_did_not_react": {"r²SCAN+rVV10": [-7.3, -8.3, -9.0, -9.5], "rev-vdW-DF2": [-7.2, -8.3, -8.9, -9.4], "optB88-vdW": [-4.4, -6.0, -7.0, -7.8], "HSE06-D3(BJ)": [-4.9, -6.4, -7.3, -8.0], "ωB97M-V": [-6.2, -7.4, -8.2, -8.8], "spread": [2.9, 2.3, 2.0, 1.7]}}, "reactions": [{"equation": "O–H* + SiH₃(NSi₂H₆) → O–SiH₃* + disilazane", "vibrations": "calculated", "over_its_transition_state_from_the_bound_molecule": {"log10_prefactor_per_second_at_250_C": 11.3, "arrhenius_activation_energy_eV_at_250_C": {"r²SCAN+rVV10": 0.91, "rev-vdW-DF2": 0.84, "optB88-vdW": 0.91, "HSE06-D3(BJ)": 0.97, "ωB97M-V": 1.01}, "log10_rate_constant_per_second": {"r²SCAN+rVV10": [0.5, 2.5, 3.9, 4.9], "rev-vdW-DF2": [1.2, 3.1, 4.4, 5.4], "optB88-vdW": [0.4, 2.5, 3.9, 4.9], "HSE06-D3(BJ)": [-0.3, 1.9, 3.4, 4.5], "ωB97M-V": [-0.8, 1.5, 3.1, 4.2], "spread": [2.0, 1.6, 1.3, 1.2]}}, "log10_reverse_rate_constant_per_second": {"r²SCAN+rVV10": [-4.6, -1.6, 0.5, 1.9], "rev-vdW-DF2": [-3.2, -0.4, 1.4, 2.8], "optB88-vdW": [-4.1, -1.2, 0.8, 2.2], "HSE06-D3(BJ)": [-4.8, -1.7, 0.3, 1.8], "ωB97M-V": [-5.6, -2.4, -0.2, 1.3], "spread": [2.4, 2.0, 1.6, 1.5]}, "desorption_of_its_by_product": {"log10_rate_constant_per_second": {"r²SCAN+rVV10": ["at once", "at once", "at once", "at once"], "rev-vdW-DF2": ["at once", "at once", "at once", "at once"], "optB88-vdW": [12.1, 13.0, "at once", "at once"], "HSE06-D3(BJ)": [12.2, "at once", "at once", "at once"], "ωB97M-V": ["at once", "at once", "at once", "at once"]}}, "log10_chance_that_a_colliding_molecule_reacts_before_it_leaves": {"r²SCAN+rVV10": [-11.2, -10.2, -9.4, -8.8], "rev-vdW-DF2": [-10.4, -9.5, -8.8, -8.3], "optB88-vdW": [-8.4, -7.9, -7.5, -7.1], "HSE06-D3(BJ)": [-9.6, -8.8, -8.2, -7.8], "ωB97M-V": [-11.4, -10.2, -9.5, -8.9], "spread": [3.0, 2.3, 2.0, 1.8]}, "log10_rate_per_site_per_second_if_it_were_the_only_reaction": {"r²SCAN+rVV10": [-6.9, -5.8, -5.1, -4.5], "rev-vdW-DF2": [-6.0, -5.1, -4.5, -4.0], "optB88-vdW": [-4.0, -3.5, -3.2, -2.9], "HSE06-D3(BJ)": [-5.2, -4.4, -3.9, -3.5], "ωB97M-V": [-7.0, -5.9, -5.1, -4.6], "spread": [3.0, 2.4, 1.9, 1.7]}}, {"equation": "O–H* + SiH₃(NSi₂H₆) → O–SiH₂(NSi₂H₆)* + H₂", "vibrations": "calculated and estimated", "over_its_transition_state_from_the_bound_molecule": {"log10_prefactor_per_second_at_250_C": 11.3, "log10_rate_constant_per_second": {"r²SCAN+rVV10": [-3.5, -0.7, 1.2, 2.6], "rev-vdW-DF2": [-4.0, -1.1, 0.9, 2.3], "optB88-vdW": [-5.0, -1.9, 0.2, 1.7], "HSE06-D3(BJ)": [-4.2, -1.2, 0.8, 2.2], "ωB97M-V": [-5.4, -2.2, 0.0, 1.5], "spread": [1.9, 1.5, 1.2, 1.1]}}, "log10_rate_per_site_per_second_if_it_were_the_only_reaction": {"r²SCAN+rVV10": [-10.8, -9.0, -7.8, -6.9], "rev-vdW-DF2": [-11.2, -9.4, -8.0, -7.1], "optB88-vdW": [-9.4, -7.9, -6.8, -6.0], "HSE06-D3(BJ)": [-9.1, -7.6, -6.6, -5.8], "ωB97M-V": [-11.6, -9.6, -8.3, -7.3], "spread": [2.5, 2.0, 1.7, 1.5]}}]}, "run_times": ["placing of the adsorbate's starts, by geometry alone: 3 s on 4 vCPUs (Intel Xeon).", "relaxations with a learned potential, and not DFT, 2 runs (122 atoms): 2 to 51 s each on one shared H100.", "anneals by molecular dynamics, and relaxations with a learned potential, and not DFT, 3 runs (112 to 122 atoms): 42 to 68 s each on one shared H100.", "search for poses with the learned potential PET-MAD-S 1.6.0 and D3 (122 atoms): 958 s on 16 vCPUs (Intel Xeon).", "r²SCAN+rVV10 relaxation, with the learned potential PET-MAD choosing the steps, 15 runs (109 to 122 atoms): 37 to 175 s each on 16 vCPUs (AMD EPYC, Intel Xeon).", "r²SCAN+rVV10 single point, with a search for lower electronic states, 15 runs (109 to 122 atoms): 42 to 205 s each on 16 vCPUs (AMD EPYC, Intel Xeon).", "r²SCAN+rVV10 relaxation of a molecule in the DFT code, with the learned potential PET-MAD choosing the steps, 3 runs (2 to 13 atoms): 17 to 72 s each on 8 vCPUs (AMD EPYC, Intel Xeon).", "r²SCAN+rVV10 single point of a molecule in the DFT code, with a search for lower electronic states, 3 runs (2 to 13 atoms): 17 to 57 s each on 8 vCPUs (AMD EPYC, Intel Xeon).", "search for the step's paths with the learned potential PET-MAD and D3(BJ), 2 runs (122 atoms): 2,319 to 3,044 s each on 16 vCPUs (AMD EPYC).", "first guesses at the step's saddles with the learned potential PET-MAD and D3(BJ), 2 runs (122 atoms): 280 to 575 s each on 16 vCPUs (AMD EPYC, Intel Xeon).", "searches for saddles and their ends with a learned potential, and not DFT, 6 runs (122 atoms): 22 to 139 s each on one shared H100.", "turning groups about their bonds, with no energies, 2 runs: 3 to 4 s each on 4 vCPUs (AMD EPYC, Intel Xeon).", "checks of the proposed structures with the learned potential PET-MAD and D3(BJ), 2 runs (122 atoms): 175 to 252 s each on 8 vCPUs (AMD EPYC).", "r²SCAN+rVV10 search for saddles and their ends in the DFT code, with the learned potential PET-MAD choosing the steps, 2 runs (122 atoms): 637 to 819 s each on 32 vCPUs (AMD EPYC, Intel Xeon).", "rev-vdW-DF2 single point of a molecule in the DFT code, with a search for lower electronic states, 3 runs (2 to 13 atoms): 29 to 45 s each on 8 vCPUs (AMD EPYC, Intel Xeon).", "optB88-vdW single point of a molecule in the DFT code, with a search for lower electronic states, 3 runs (2 to 13 atoms): 26 to 52 s each on 8 vCPUs (AMD EPYC, Intel Xeon).", "HSE06-D3(BJ) single point of a molecule in the DFT code, with a search for lower electronic states, 3 runs (2 to 13 atoms): 16 to 77 s each on 8 vCPUs (AMD EPYC, Intel Xeon).", "ωB97M-V single point of a molecule in the DFT code, with a search for lower electronic states, 3 runs (2 to 13 atoms): 67 to 130 s each on 8 vCPUs (AMD EPYC, Intel Xeon).", "rev-vdW-DF2 single point, with a search for lower electronic states, 2 runs (109 to 122 atoms): 36 to 71 s each on 16 vCPUs (AMD EPYC).", "optB88-vdW single point, with a search for lower electronic states, 2 runs (109 to 122 atoms): 33 to 122 s each on 16 vCPUs (AMD EPYC, Intel Xeon).", "HSE06-D3(BJ) single point, with a search for lower electronic states (109 atoms): 15 s on one H200.", "ωB97M-V single point, with a search for lower electronic states (109 atoms): 31 s on one H200.", "rev-vdW-DF2 single points on 4 structures in the DFT code, with a search for lower electronic states, 2 runs (122 atoms): 430 to 580 s each on 16 vCPUs (Intel Xeon).", "optB88-vdW single points on 4 structures in the DFT code, with a search for lower electronic states, 2 runs (122 atoms): 246 to 443 s each on 16 vCPUs (AMD EPYC, Intel Xeon).", "HSE06-D3(BJ) single points on 4 structures in the DFT code, with a search for lower electronic states, 2 runs (122 atoms): 1,924 to 1,980 s each on 16 vCPUs (Intel Xeon).", "ωB97M-V single points on 4 structures in the DFT code, with a search for lower electronic states, 2 runs (122 atoms): 4,281 to 6,638 s each on 16 vCPUs (Intel Xeon).", "r²SCAN+rVV10 force constants by finite differences in the DFT code, 7 runs (109 to 122 atoms): 136 to 1,408 s each on 16 vCPUs (AMD EPYC, Intel Xeon).", "r²SCAN+rVV10 force constants by finite differences in the DFT code, 2 runs (10 to 13 atoms): 580 to 757 s each on 8 vCPUs (Intel Xeon).", "HSE06-D3(BJ) single point, with a search for lower electronic states (122 atoms): 454 s on 16 vCPUs (Intel Xeon).", "ωB97M-V single point, with a search for lower electronic states (122 atoms): 640 s on 16 vCPUs (AMD EPYC).", "single points of a molecule or a capped cluster in HSE06-D3(BJ), ωB97M-V, r²SCAN+rVV10, in a triple-zeta basis, in the DFT code, 7 runs (6 to 19 atoms): 4 to 23 s each on 8 vCPUs (AMD EPYC, Intel Xeon).", "CCSD(T) of a molecule or a capped cluster in a triple-zeta basis, with MP2 in a quadruple-zeta one, in the DFT code, 4 runs (6 to 13 atoms): 6 to 280 s each on 8 vCPUs (AMD EPYC, Intel Xeon).", "CCSD(T) of a molecule or a capped cluster in a triple-zeta basis, with MP2 in a quadruple-zeta one, in the DFT code, 3 runs (19 atoms): 73 to 359 s each on 16 vCPUs (AMD EPYC, Intel Xeon)."]}